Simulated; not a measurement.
{"formula": "Ni2GeO4", "space_group": "Fd-3m", "property": "surface energy and band edges", "of": {"face": "(3 1 1)", "termination": "half a plane of Ni, with 4 O at 0.62 Å beneath it as cut"}, "method": {"name": "r²SCAN+U (U = 2.4 eV on Ni) on a slab, with HSE06 for the band edges that are marked so", "program": "dft", "known_error": "Magnets with a gap are untested, and on ten faces of other crystals ionisation energies were on average 0.8 eV too low in r²SCAN and 0.4 eV off in HSE06, and up to 1.7 and 1.1 too low. No slab in those tests had a U."}, "notes": ["The slab was started in the crystal's magnetic order, and no other was tried at the face.", "The band edges are the crystal's own, and leave out the face's states in the gap.", "The moments are sizes, for each element's outermost atoms, however deep those lie. Each is within a sphere whose radius is about 0.4 of its atom's shortest bond, so a change in that bond at the face changes the value by that alone.", "The cut leaves half of one plane on each side, and a face that ends in a whole plane can have very different values.", "The cut breaks 16.0 Ni–O (2.06 Å) and 3.6 Ge–O (1.78 Å) bonds per nm², for the two new faces together.", "With a U, the d or f electrons at a face may have several states, and no other was sought.", "The slab is bare and stoichiometric. A learned potential (PET-OMat) chose its cut and starting positions, from which r²SCAN+U relaxed it, with its middle held. A reconstruction may have been missed.", "The remaining notes are on the crystal's structure and ground state.", "In our tests on oxides of divalent Mn or Ni, the gap in r²SCAN with a U was mostly too narrow, by up to 1.8 eV.", "r²SCAN+U can choose the wrong magnetic order, or give one to a crystal that really has none."], "caution": "Some of these results are doubtful; see the notes after them.", "structure": {"origin_choice": 2, "cell": {"a": 8.239}, "sites": [["Ni", "16c", 0, 0, 0], ["Ge", "8b", 0.375, 0.375, 0.375], ["O", "32e", 0.2503, 0.2503, 0.2503]], "relaxed_in": "r²SCAN+U (U = 2.4 eV on Ni)", "starting_structure": "a calculated one from the Materials Project", "slab": {"atoms": 224, "thickness_A": 19.9, "surface_cell": {"a": 10.09, "b": 11.65, "gamma": 106.8}}}, "values": {"surface_energy_J_per_m2": 1.84, "ionisation_energy_eV": 6.66, "electron_affinity_eV": 3.84, "ionisation_energy_hse06_eV": 7.32, "electron_affinity_hse06_eV": 3.42, "gap_at_face_eV": 1.16, "filled_surface_states_above_valence_top_eV": 1.09, "empty_surface_states_below_conduction_bottom_eV": 0.57, "tensile_surface_stress_averaged_over_directions_N_per_m": -0.1, "outer_atoms_move_out_from_slab_middle_A": {"Ni": -0.34}, "moment_within_spheres_of_topmost_atoms_μB": {"Ni": 1.53}, "their_moment_within_spheres_in_the_crystal_μB": {"Ni": 1.7}}, "ground_state": {"method": "r²SCAN+U", "program": "dft", "energy_above_hull_meV_per_atom": 0, "magnetic_order": "antiferromagnetic"}, "notes_on_the_results": {"notes": ["The face's states suggest that broken Ge–O bonds are left dangling, and a face that rebonds can have a far lower energy and other band edges.", "The slab's own levels were read only on its energy's coarse mesh, so its states may reach further into the gap.", "The remaining notes are on the crystal's structure and ground state.", "Learned potentials relaxed some other structures of this formula and put them higher, and DFT didn't calculate them, so one may still be lower."]}, "run_times": {"this_property": ["The learned potential PET-OMat, first guess at the structure, which DFT may not use (28 atoms): 11 s on 4 vCPUs (AMD EPYC).", "The learned potential PET-OMat, screening and relaxations of candidate slabs, 5 runs: from 8 s (at most 96 atoms) to 6.6 min (at most 189 atoms, 4 faces) on 16 vCPUs, summing to 16 min.", "r²SCAN+U single point, 11 runs (spin-polarised): from 37 s (28 atoms, 5×5×5 k-mesh) to 14 min (84 atoms, 16 k-points, cell with vacuum) on 16 vCPUs (AMD EPYC), summing to 64 min.", "r²SCAN+U single point, 3 runs (28 atoms, spin-polarised): from 49 s (48 k-points) to 85 s (40 k-points) on 4 vCPUs (AMD EPYC), summing to 3.5 min.", "r²SCAN+U single point, 6 runs (spin-polarised, cell with vacuum): from 6.3 min (140 atoms, 4 k-points) to 88 min (84 atoms, 100 k-points) on 32 vCPUs, summing to 4.5 h.", "r²SCAN+U relaxation in a fixed cell, 5 runs (spin-polarised, cell with vacuum): from 3.5 min (56 atoms, 9 k-points, 4 steps) to 37 min (84 atoms, 6 k-points, 8 steps) on 16 vCPUs, summing to 80 min.", "r²SCAN+U relaxation in a fixed cell, 3 runs (spin-polarised, cell with vacuum): from 22 min (140 atoms, 6 k-points, 4 steps) to 75 min (224 atoms, 4 k-points, 4 steps) on 32 vCPUs, summing to 2.1 h.", "r²SCAN+U single point with band energies, 3 runs (spin-polarised, cell with vacuum): from 11 min (84 atoms, 25 k-points, bands at 28 k-points) to 69 min (140 atoms, 8 k-points, bands at 22 k-points) on 32 vCPUs, summing to 92 min.", "r²SCAN+U single point with band energies (28 atoms, 32 k-points, bands at 1 k-point, spin-polarised): 40 s on 4 vCPUs (AMD EPYC).", "HSE06 single point, 3 runs (spin-polarised): from 4.2 min (28 atoms, 32 k-points) to 56 min (56 atoms, 9 k-points, cell with vacuum) on 16 vCPUs (AMD EPYC), summing to 96 min.", "HSE06 single point, 2 runs (spin-polarised, cell with vacuum): 72 min (84 atoms, 6 k-points) and 9.5 h (140 atoms, 4 k-points) on 32 vCPUs.", "r²SCAN+U single point, with its SCF unconverged (224 atoms, 4 k-points, spin-polarised, cell with vacuum): 89 min on 32 vCPUs (Intel Xeon).", "r²SCAN+U single point, out of memory, 2 runs (224 atoms, spin-polarised, cell with vacuum): 35 s (4 k-points) and 51 s (30 k-points) on 32 vCPUs.", "r²SCAN+U single point with band energies, out of memory (224 atoms, 4 k-points, bands at 14 k-points, spin-polarised, cell with vacuum): 34 min on 32 vCPUs (Intel Xeon).", "Together these used 738 vCPU-hours.", "These runs were for 5 cuts of its faces together."]}}